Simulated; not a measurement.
{"formula": "Na6TlF12", "space_group": "R-3", "property": "magnetic ground state among collinear orders", "method": {"name": "r²SCAN", "program": "dft", "known_error": "On insulators without a U in our tests, it told rightly whether a magnet has a net moment or is an antiferromagnet in 124 of 135, missed measured ordered moments by 0.4 μB on average, and gave an order to 9 of 22 that really have none. Its competing phases and elements may have used any of our builds. Put on one zero, their energies agreed within 0.13 meV per atom in nine of ten, but about one magnetic run in fifty ended in another state."}, "notes": ["The moments are spins alone, and a site's is that within a sphere whose radius is about 0.4 of its atom's shortest bond.", "A label such as F2 counts that element's sites, in the structure's order.", "The values with spin–orbit coupling rest on a further run, with no atom moved and the spins started along c. All the others leave it out.", "Where the moments lie on non-metals, the gap in r²SCAN can be far narrower than a hybrid functional's."], "caution": "Some of these results are doubtful; see the notes after them.", "values": {"magnetic_order": "ferromagnetic", "kind_of_order_is_decided_in_this_method": true, "net_moment_μB_per_formula_unit": 3.0, "magnetisation_T": 0.13, "site_moments_μB": {"F2": 0.48}, "with_spin_orbit": {"sizes_of_spin_moments_μB": {"F": {"from": 0.0, "to": 0.48}}, "net_spin_moment_μB_per_formula_unit": 3.0}, "without_it_on_the_same_k_points": {"sizes_of_spin_moments_μB": {"F": {"from": 0.0, "to": 0.48}}, "net_spin_moment_μB_per_formula_unit": 3.0}, "list_of_orders": [{"order": "parallel spins", "energy_meV_per_magnetic_atom": 0}, {"order": "spins opposed in 1/3 of the F2–F2 pairs at 3.02 Å, 1/3 at 3.82 Å and 1/3 at 4.87 Å", "energy_meV_per_magnetic_atom": 0.6}, {"order": "spins opposed in 1/3 of the F2–F2 pairs at 3.02 Å, 2/3 at 3.82 Å and all at 4.87 Å", "energy_meV_per_magnetic_atom": 0.7}, {"order": "spins opposed in 2/3 of the F2–F2 pairs at 3.02 Å, 2/3 at 3.82 Å and none at 4.87 Å", "energy_meV_per_magnetic_atom": 1.2}]}, "structure": {"cell": {"a": 10.139, "c": 9.113}, "sites": [["Na", "18f", 0.0582, 0.4733, 0.3205], ["Tl", "3a", 0, 0, 0], ["F", "18f", 0.0408, 0.2057, 0.8889], ["F", "18f", 0.0823, 0.2466, 0.3871]], "relaxed_in": "r²SCAN", "starting_structure": "a calculated one from the Alexandria database"}, "ground_state": {"method": "r²SCAN", "program": "dft", "energy_above_hull_meV_per_atom": 35}, "notes_on_the_results": {"notes": ["By their coarse meshes of k-points, the list's energies can be several meV off.", "This is the lowest state found from 16 collinear starts. The list's distances and energies, per magnetic atom, are from rougher runs with fewer k-points, on the structure relaxed from parallel spins. With the full k-points, and relaxed only where that promised a gain, the best other state lies 0.6 meV per magnetic atom higher. The list leaves out further states, from +1.3 up. The atoms that count as magnetic here are half of the F."]}}